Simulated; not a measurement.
{"formula": "SnS2", "space_group": "P-3m1", "property": "relaxed structure and ground state", "method": {"name": "LDA", "program": "dft", "in_general": "The crystal is relaxed with density functional theory in a plane-wave PAW code, using LDA, the local density approximation, with spin. DFT starts from a learned potential's guess (PET-MAD or PET-OMat) where that lies near the starting structure, and from the starting structure too where the guess goes far. A few collinear magnetic orders are tried wherever a moment survives, and the relaxation keeps the starting symmetry unless such an order lowers it. All this is at 0 K, for perfectly ordered crystals, without zero-point energy, spin–orbit coupling, a Hubbard U or long-range dispersion forces.", "caveats": ["Its PAW files were made for PBE, and in tests two programs' LDA formation energies typically differed by 0.01 eV per atom, and by 0.02 in oxides."]}, "structure": {"cell": {"a": 3.632, "c": 5.699}, "sites": [["Sn", "1a", 0, 0, 0], ["S", "2d", "1/3", "2/3", 0.2574]], "relaxed_in": "LDA", "starting_structure": "a measured one from the Crystallography Open Database", "before_relaxation": {"space_group": "P-3m1", "cell": {"a": 3.646, "c": 5.893}, "sites": [["Sn", "1a", 0, 0, 0], ["S", "2d", "1/3", "2/3", 0.2473]]}}, "values": {"volume_Å3_per_atom": 21.7, "density_g_per_cm3": 4.66, "formation_energy_eV_per_atom": -0.428, "band_gap_eV": 1.02, "least_direct_gap_eV": 1.57, "magnetic_order": "none"}, "measured": ["Measured at 294 K: a = 3.646 Å and c = 5.893 Å (Dalton transactions, 2016; COD 7038079). The relaxed volume is 4.0% smaller. In the measured cell, the relaxed fractional coordinates put every atom within 0.06 Å of its measured place."], "notes_on_the_results": {"notes": ["Relaxed SnS₂: space group P-3m1, 3 atoms in the primitive cell, 21.70 Å³ per atom, 4.66 g/cm³", "Neighbours: Sn has 6 S at 2.56 Å [SnS₆ octahedron]. S has 3 Sn at 2.56 Å. The shortest Sn–Sn distance is 3.63 Å.", "The strongest bonds, judged by their lengths, form layers, and the shortest contact between those is S–S at 3.47 Å.", "Formation energy: −0.428 eV per atom, from white Sn (space group I4_1/amd; LDA puts this form 18 meV per atom lower than grey Sn) and orthorhombic S₈ (space group Fddd).", "Magnetism: no moments survive from a start with parallel spins.", "Band gap (LDA): 1.02 eV, indirect, from a point near k = (0.04, 0.04, 0) to a point near k = (0, 0.44, 0.32). The least direct gap is 1.57 eV, at Γ. Here k is in the reciprocal axes of the conventional cell."]}, "run_times": {"this_calculation": ["The learned potential PET-MAD, first guess at the structure, which DFT may not use (3 atoms): 9 s on 4 vCPUs (Intel Xeon).", "LDA single point (3 atoms, 196 k-points, spin-polarised): 2 s on 4 vCPUs (Intel Xeon).", "LDA relaxation, 2 runs (3 atoms): 5 s (196 k-points, 9 steps) and 5 s (700 k-points, 4 steps) on 4 vCPUs (Intel Xeon).", "LDA single point with band energies, 3 runs (3 atoms, 196 k-points): from 1 s (bands at 37 k-points) to 7 s (bands at 118 k-points) on 4 vCPUs (Intel Xeon), summing to 9 s.", "Together these used 2.0 vCPU-minutes."]}}